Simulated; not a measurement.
{"formula": "CsYS4", "space_group": "P4/nbm", "property": "Bader charges", "method": {"name": "r²SCAN+rVV10, with Bader's analysis of the density", "program": "our DFT code", "known_error": "In our tests on over 100 crystals, our DFT code's and VASP's mean charges of an element differed by 0.01 e in the median, and by about 0.3 e at most, in perchlorates, where our DFT code's match a calculation with all the electrons."}, "notes": ["A Bader charge is not an oxidation state: in a salt it's usually smaller, and in an alloy it also counts how the atoms share the space.", "Our own script averages the atoms' charges, and gives any maximum of the density on a bond between two like atoms of a non-metal or metalloid to those atoms.", "The remaining notes are on the crystal's structure and ground state.", "The gap in r²SCAN+rVV10 is typically 20 to 30% too narrow, by our tests."], "values": {"mean_charges_e": {"Cs": 0.81, "Y": 2.0, "S": -0.7}, "mean_basin_volumes_Å3": {"Cs": 36.6, "Y": 14.2, "S": 25.0}}, "structure": {"origin_choice": 2, "cell": {"a": 5.943, "c": 8.57}, "sites": [["Cs", "2a", 0.25, 0.25, 0], ["Y", "2b", 0.25, 0.25, 0.5], ["S", "8m", 0.1248, 0.8752, 0.3119]], "relaxed_in": "r²SCAN+rVV10", "starting_structure": "a calculated one, made by putting other elements into a structure from the Materials Project or the Crystallography Open Database and relaxing it with the learned potential PET-OMat"}, "ground_state": {"method": "r²SCAN+rVV10", "program": "our DFT code", "energy_above_hull_meV_per_atom": 2, "magnetic_order": "none"}, "run_times": {"this_property": ["Our DFT code, r²SCAN+rVV10 single point with Bader charges (12 atoms, 150 k-points): 21 s on 4 vCPUs (Intel Xeon)."]}}